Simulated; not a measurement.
{"formula": "CsTmCdTe3", "space_group": "Cmcm", "property": "the gap in a hybrid made for molecules, with unscreened exchange at long range", "method": {"name": "a long-range corrected hybrid, starting from the crystal as relaxed in r²SCAN+rVV10", "program": "dft", "settings": {"hybrid": "CAM-B3LYP"}, "run_in": "CAM-B3LYP", "as_run": ["The DFT code calculated the crystal as relaxed in r²SCAN+rVV10, with no atom moved, in CAM-B3LYP, which has 19% exact exchange at short range and 65% at long range, with parameters fitted to molecules."], "in_general": "CAM-B3LYP (Yanai et al., 2004) and LC-ωPBE (Vydrov and Scuseria, 2006) lack a crystal's screening. Spin–orbit coupling and zero-point motion are left out. Allowing for those, in our tests CAM-B3LYP's gaps were 1 to 3 eV too wide in semiconductors and main-group oxides, and LC-ωPBE's 4 to 5, reaching 5 and 7 with partly filled d shells. CAM-B3LYP was within about 1 eV in alkali halides and alkaline-earth fluorides. The DFT code gives the levels and the moments. Our own scripts find the band edges, taking levels between the k-mesh's points from a like hybrid of shorter range.", "caveats": ["The 4f electrons of Tm are held in the core, so these bands lack their levels, some of which may really lie inside a gap.", "Spin–orbit coupling, which is left out, may narrow this gap. In our tests on 257 tellurides, pooled over methods from PBE and r²SCAN to hybrids and G₀W₀, it took 0.2 eV off the gap in the median, and up to 0.6.", "Our PAW files hold the 4f electrons of Tm in the core, as those of a trivalent ion, so its 4f moments and levels are left out unless a method treats that shell by name."]}, "notes": ["The DFT code calculated the crystal as relaxed in r²SCAN+rVV10, with no atom moved, in CAM-B3LYP, which has 19% exact exchange at short range and 65% at long range, with parameters fitted to molecules.", "The 4f electrons of Tm are held in the core, so these bands lack their levels, some of which may really lie inside a gap."], "values": {"band_gap_by_CAM-B3LYP_in_eV": 4.74}, "structure": {"cell": {"a": 4.453, "b": 16.736, "c": 11.683}, "sites": [["Cs", "4c", 0, 0.2509, 0.25], ["Tm", "4a", 0, 0, 0], ["Cd", "4c", 0, 0.5418, 0.25], ["Te", "4c", 0, 0.9363, 0.25], ["Te", "8f", 0, 0.3766, 0.5427]], "relaxed_in": "r²SCAN+rVV10", "starting_structure": "a measured one from the Crystallography Open Database"}, "notes_on_the_results": {"notes": ["Band gap (CAM-B3LYP): 4.74 eV, indirect, from Γ to the zone-boundary point k = (0, 1, 0). The least direct gap is 4.79 eV, at Γ. Spin–orbit coupling, which is left out, may narrow this gap. In our tests on 257 tellurides, pooled over methods from PBE and r²SCAN to hybrids and G₀W₀, it took 0.2 eV off the gap in the median, and up to 0.6. r²SCAN+rVV10's own gap is 1.84 eV, and its least direct gap is 1.90 eV. Here k is in the reciprocal axes of the conventional cell."]}, "run_times": {"this_calculation": ["CAM-B3LYP single point (12 atoms, 24 k-points): 2.2 min on 16 vCPUs (Intel Xeon).", "The DFT code, double-range-separated hybrid single point with band energies (12 atoms, 24 k-points, bands at 3 k-points): 3.1 min on 16 vCPUs (AMD EPYC).", "Together these used 85 vCPU-minutes."]}}